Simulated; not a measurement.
{"formula": "Sr3Hf2O7", "space_group": "Ccce", "property": "electric field gradients and quadrupole couplings", "method": {"name": "r²SCAN", "program": "dft", "known_error": "In our tests on 74 crystals, 83 quadrupole couplings of various elements lay typically 10% from the measured ones, and within 25% four times in five, though small ones can be far off."}, "notes": ["The gradients are for atoms at rest. Vzz is the tensor's principal value of largest size. A coupling is the size of eQVzz/h, for the isotope's tabulated quadrupole moment Q (Stone, IAEA, INDC(NDS)-0833, 2021). A site's number counts its element's sites in the structure's order.", "Spin–orbit coupling is left out, which can move the gradients at and beside Hf. In our tests it moved some heavy elements' by next to nothing, and Bi's in Bi₂Se₃ by over half.", "The remaining notes are on the crystal's structure and ground state.", "The gap in r²SCAN is typically 20 to 30% too narrow, by our tests."], "structure": {"origin_choice": 2, "cell": {"a": 5.729, "b": 21.286, "c": 5.728}, "sites": [["Sr", "4a", 0, 0.25, 0.25], ["Sr", "8f", 0, 0.0615, 0.25], ["Hf", "8f", 0, 0.6516, 0.25], ["O", "4b", 0, 0.25, 0.75], ["O", "8f", 0, 0.5537, 0.25], ["O", "16i", 0.1992, 0.1532, 0.0507]], "relaxed_in": "r²SCAN", "starting_structure": "a calculated one from the Materials Project"}, "values": {"sites": {"Sr1": {"Vzz_1e21_V_per_m2": -5.21, "asymmetry": 0.0, "isotope": "87Sr", "quadrupole_coupling_size_MHz": 38.4, "highest_NQR_line_MHz": 6.41}, "Sr2": {"Vzz_1e21_V_per_m2": -10.4, "asymmetry": 0.66, "isotope": "87Sr", "quadrupole_coupling_size_MHz": 76.9, "highest_NQR_line_MHz": 12.4}, "Hf": {"Vzz_1e21_V_per_m2": 1.21, "asymmetry": 0.04, "isotope": "177Hf", "quadrupole_coupling_size_MHz": 98.3, "highest_NQR_line_MHz": 21.1}, "O1": {"Vzz_1e21_V_per_m2": -0.88, "asymmetry": 0.0, "Vzz_axis": "along b (towards a neighbouring Hf)", "isotope": "17O", "quadrupole_coupling_size_MHz": 0.547, "highest_NQR_line_MHz": 0.164}, "O2": {"Vzz_1e21_V_per_m2": -2.71, "asymmetry": 0.06, "Vzz_axis": "along b (towards a neighbouring Hf)", "isotope": "17O", "quadrupole_coupling_size_MHz": 1.68, "highest_NQR_line_MHz": 0.503}, "O3": {"Vzz_1e21_V_per_m2": 0.56, "asymmetry": 0.54, "Vzz_axis": "at 84° to its shortest bond (to Hf)", "isotope": "17O", "quadrupole_coupling_size_MHz": 0.344, "highest_NQR_line_MHz": 0.098}}}, "ground_state": {"method": "r²SCAN", "program": "dft", "energy_above_hull_meV_per_atom": 11, "magnetic_order": "none"}, "notes_on_the_results": {"notes": ["By Löwdin's projections, O1's p orbital along the axis of Vzz holds 1.67 electrons, and the two across it 1.68 each on average; O2's p orbital along the axis of Vzz holds 1.69 electrons, and the two across it 1.66 each on average; O3's p orbital along the axis of Vzz holds 1.67 electrons, and the two across it 1.67 each on average. These counts move charge from anions to cations, so they compare only between sites with like neighbours, and to about 0.03 electron. In our tests an imbalance of under 0.2 electron followed the gradient poorly."]}, "run_times": {"this_property": ["r²SCAN single point with electric field gradients (24 atoms, 128 k-points): 13 s on 16 vCPUs (AMD EPYC).", "r²SCAN single point (24 atoms, 128 k-points): 16 s on 16 vCPUs (AMD EPYC).", "Together these used 7.7 vCPU-minutes."]}}